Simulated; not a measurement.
{"material": "F-43m BN(110) on Fm-3m Pt(100)", "what": "A dielectric film's permittivity, and the inverse capacitance of its ideal interface, calculated in r²SCAN+rVV10", "check_against_measurements": "The interface capacitance from this method failed its check against measurements, so it is only an ideal, abrupt interface's and shouldn't be taken for a real device's. On six measured capacitors it did worse than guessing, being about 60 m²/F too low for two of amorphous Al₂O₃, for which sapphire stood in, and from 7 too low to 9 too high for the others. The permittivities were far better than guessing, but also missed the bars that were set beforehand: the static one through a few crystals with soft modes, and the electronic one narrowly.", "cell": {"method": "Both lattices are from r²SCAN+rVV10 in VASP, and the electrode is strained to fit the film. This is the pair's smallest fit, whose faces needn't be those that would grow. The learned potential PET-MAD, with D3's dispersion, relaxed 32 placings and chose the endings and how the two lie. r²SCAN+rVV10 in our DFT code then relaxed the stack to 0.01 eV/Å, within any symmetry that it nearly had, and with the electrode's last 3 Å held where that potential left it. The DFT runs have no spin. It wasn't searched for unstable modes, and nothing tests whether the two would react.", "film": {"bulk_lattice_lengths_A": [3.611, 3.611, 3.611], "atoms": 170, "thickness_between_outer_atoms_A": 20.4, "plane_at_the_interface_before_relaxing": "5 B and 5 N"}, "electrode": {"bulk_lattice_lengths_A": [3.935, 3.935, 3.935], "atoms": 30, "thickness_between_outer_atoms_A": 8.1, "plane_at_the_interface_before_relaxing": "6 Pt", "strain_in_the_plane": "+2.6% and −3.3%"}, "shortest_distance_across": "2.08 Å, from the electrode's Pt to the film's N"}, "definitions": "The permittivity is along the film's normal. For a film of thickness t, 1/C per area is t/(ε ε₀) plus this one interface's inverse capacitance, and a capacitor's other interface adds its own. t counts from where the film would begin if all its atoms had the density of its middle, and each Å by which that plane is moved into the film adds 11.29/ε m²/F. A negative value only means that the film acts thinner than t. The added oxide thickness is the same quantity in Å of SiO₂. The electrode's imperfect screening is included. A small part of that, the Fermi level's rise within its bands, was worked out from its levels outside the program. Here t counts from 1.05 Å above the electrode's highest atom. Our DFT code's own output counts t from the input's dielectric_boundary, midway between the two sides, and lacks that small part, so it prints another value.", "with_relaxed_ions": {"method": "r²SCAN+rVV10, on 5×4 k-points with 0.15 eV of Gaussian smearing. A charged sheet over the film draws in 3×10¹² electrons per cm², and the values come from a straight line through the potential's change in the film. The ions relax in its field, at 0 K, with the film free along its normal and in shear but clamped in its plane. Constant forces cancel those that the first relaxation left.", "program": "Our DFT code (PAW, 500 eV)", "known_error": "The permittivity was a median of 4% from measurements at room temperature, on 39 crystals, but four of the five measured above 30 came out 18 to 110% too high. The inverse capacitance failed its check, and in trials on about 40 stacks a thicker film, a tighter relaxation or an electrode's finer k-mesh moved it by up to 0.8 m²/F, but for one that then fell into another structure.", "errors_from_the_lines_bend_and_any_leak_alone": {"permittivity": 0.03, "inverse_capacitance_m2_per_F": 0.08}, "static_permittivity": 7.14, "inverse_interface_capacitance_m2_per_F": -1.4, "added_oxide_thickness_A": -0.5}, "with_frozen_ions": {"method": "r²SCAN+rVV10, on 5×4 k-points with 0.15 eV of Gaussian smearing. A charged sheet over the film draws in 3×10¹² electrons per cm², and the values come from a straight line through the potential's change in the film. The ions are frozen.", "program": "Our DFT code (PAW, 500 eV)", "known_error": "The permittivity was 5% too high on average, against 36 measured crystals. This inverse capacitance wasn't compared with measurements. A k-mesh twice as fine moved it by up to 0.3 m²/F on ten electrodes. VASP repeated it within 0.5 on five of the six stacks that had a value in both codes.", "errors_from_the_lines_bend_and_any_leak_alone": {"permittivity": 0.02, "inverse_capacitance_m2_per_F": 0.1}, "electronic_permittivity": 4.48, "inverse_interface_capacitance_m2_per_F": -1.6, "added_oxide_thickness_A": -0.6}, "bulk_crystal": {"method": "The dielectric response of the film's bulk crystal in r²SCAN+rVV10, along the film's normal, at 0 K and in a fixed cell", "program": "our DFT code", "known_error": "Against measurements, the electronic value was 5% too high on average (41 crystals). The static one was a median of 5% off (43), but up to 60% too high where a mode is soft, and over three times too high in rutile.", "pressure_at_this_lattice_GPa": -1.2, "static_permittivity": 6.94, "electronic_permittivity": 4.47}, "structure": {"about": "As relaxed above. The first 170 atoms are the film's.", "cell_in_the_plane_A": [[-5.106, 3.611], [-2.553, -7.221]], "symbols": "B N B N B N B N B N B N B N B N B N B N B N B N B N B N B N B N B N B N B N B N B N B N B N B N B N B N B N B N B N B N B N B N B N B N B N B N B N B N B N B N B N B N B N B N B N B N B N B N B N B N B N B N B N B N B N B N B N B N B N B N B N B N B N B N B N B N B N B N B N B N B N B N B N B N B N B N B N B N B N B N B N B N B N B N B N Pt Pt Pt Pt Pt Pt Pt Pt Pt Pt Pt Pt Pt Pt Pt Pt Pt Pt Pt Pt Pt Pt Pt Pt Pt Pt Pt Pt Pt Pt", "positions_A": "-5.12 -3.89 35.98; -3.84 -0.94 36.19; -3.84 -1.91 34.97; -5.12 -2.79 34.95; -5.12 -0.10 33.63; -3.84 -1.00 33.64; -3.84 -1.90 32.37; -5.12 -2.80 32.37; -5.12 -0.10 31.09; -3.84 -1.00 31.09; -3.84 -1.90 29.81; -5.12 -2.80 29.81; -5.12 -0.10 28.54; -3.84 -1.00 28.54; -3.84 -1.90 27.26; -5.12 -2.80 27.26; -5.12 -3.71 25.99; -3.84 -1.00 25.99; -3.84 -1.90 24.71; -5.12 -2.80 24.71; -5.12 -0.10 23.44; -3.84 -1.00 23.44; -3.84 -1.90 22.16; -5.12 -2.80 22.16; -5.12 -3.71 20.89; -3.84 -1.00 20.89; -3.84 -1.90 19.61; -5.12 -2.80 19.62; -5.11 -3.72 18.36; -3.84 -0.99 18.33; -3.84 -1.89 17.03; -5.12 -2.77 17.07; -5.10 -3.82 16.02; -3.87 -0.93 15.81; -5.12 -0.28 35.98; -6.39 -4.55 36.19; -3.84 1.70 34.97; -5.12 0.82 34.95; -5.12 3.51 33.63; -3.84 2.61 33.64; -3.84 1.71 32.37; -5.12 0.81 32.37; -5.12 3.51 31.09; -6.39 -4.61 31.09; -3.84 1.71 29.81; -5.12 0.81 29.81; -5.12 3.52 28.54; -3.84 2.61 28.54; -3.84 1.71 27.26; -5.12 0.81 27.26; -5.12 -0.10 25.99; -3.84 2.61 25.99; -3.84 1.71 24.71; -5.12 0.81 24.71; -5.12 3.51 23.44; -3.84 2.61 23.44; -3.84 1.71 22.16; -5.12 0.81 22.16; -5.12 -0.10 20.89; -3.84 2.61 20.89; -3.84 1.71 19.61; -5.12 0.81 19.61; -5.12 -0.10 18.34; -3.84 2.60 18.34; -3.84 1.67 17.03; -5.13 0.81 17.05; -5.20 -0.15 15.81; -6.35 -4.55 15.86; -2.56 -3.89 35.98; -1.29 -0.94 36.19; -1.29 -1.91 34.97; -2.56 -2.79 34.95; -2.56 -0.10 33.63; -1.29 -1.00 33.64; -1.29 -1.90 32.37; -2.56 -2.80 32.37; -2.56 -0.10 31.09; -1.29 -1.00 31.09; -1.29 -1.90 29.81; -2.56 -2.80 29.81; -2.56 -0.10 28.54; -1.29 -1.00 28.54; -1.29 -1.90 27.26; -2.56 -2.80 27.26; -2.56 -3.71 25.99; -1.29 -1.00 25.99; -1.29 -1.90 24.71; -2.56 -2.80 24.71; -2.56 -0.10 23.44; -1.29 -1.00 23.44; -1.29 -1.90 22.16; -2.56 -2.80 22.16; -2.56 -3.71 20.89; -1.29 -1.00 20.89; -1.29 -1.90 19.61; -2.57 -2.80 19.61; -2.57 -3.70 18.34; -1.29 -1.00 18.34; -1.27 -1.90 17.05; -2.56 -2.77 17.05; -2.57 -3.78 15.90; -1.22 -1.00 15.80; -2.56 -0.28 35.98; -3.84 -4.55 36.19; -3.84 -5.52 34.97; -2.56 0.82 34.95; -5.12 -3.71 33.63; -3.84 -4.61 33.64; -3.84 -5.51 32.37; -2.56 0.81 32.37; -5.12 -3.71 31.09; -3.84 -4.61 31.09; -3.84 -5.51 29.81; -2.56 0.81 29.81; -5.12 -3.71 28.54; -3.84 -4.61 28.54; -3.84 -5.51 27.26; -2.56 0.81 27.26; -2.56 -0.10 25.99; -3.84 -4.61 25.99; -3.84 -5.51 24.71; -2.56 0.81 24.71; -5.12 -3.71 23.44; -3.84 -4.61 23.44; -3.84 -5.51 22.16; -2.56 0.81 22.16; -2.56 -0.10 20.88; -3.84 -4.61 20.89; -3.84 -5.51 19.61; -2.56 0.81 19.61; -2.56 -0.10 18.33; -3.84 -4.61 18.34; -3.84 -5.54 17.04; -2.55 0.79 17.02; -2.54 -0.19 15.78; -3.85 -4.53 15.88; -5.12 3.33 35.98; -6.39 -0.94 36.19; -6.39 -1.91 34.97; -2.56 -6.40 34.95; -2.56 -3.71 33.63; -6.39 -1.00 33.64; -6.39 -1.90 32.37; -2.56 -6.41 32.37; -2.56 -3.71 31.09; -6.39 -1.00 31.09; -6.39 -1.90 29.81; -2.56 -6.41 29.81; -2.56 -3.71 28.54; -6.39 -1.00 28.54; -6.39 -1.90 27.26; -2.56 -6.41 27.26; -5.12 3.51 25.99; -6.39 -1.00 25.99; -6.39 -1.90 24.71; -2.56 -6.41 24.71; -2.56 -3.71 23.44; -6.39 -1.00 23.44; -6.39 -1.90 22.17; -2.56 -6.41 22.17; -5.12 3.51 20.89; -6.39 -1.00 20.89; -6.40 -1.90 19.62; -2.56 -6.42 19.62; -5.12 3.51 18.34; -6.40 -0.99 18.35; -6.41 -1.91 17.08; -2.57 -6.41 17.08; -7.63 -3.71 15.82; -6.45 -1.03 15.86; -2.03 0.15 6.00; -3.95 0.75 7.93; -2.02 0.13 9.89; -3.96 0.75 11.78; -2.10 0.21 13.71; -3.31 -3.46 6.00; -5.22 -2.86 7.93; -3.29 -3.47 9.88; -5.24 -2.88 11.85; -3.29 -3.52 13.86; -4.58 -1.06 6.00; -6.50 -0.46 7.93; -4.58 -1.07 9.88; -6.43 -0.47 11.97; -4.48 -1.15 13.81; -5.86 1.35 6.00; -2.67 -1.66 7.93; -5.84 1.35 9.90; -2.63 -1.74 11.84; -0.84 -2.37 14.10; -5.86 -4.67 6.00; -5.22 3.15 7.93; -5.86 -4.65 9.86; -0.12 -0.41 11.89; -3.53 2.41 13.82; -7.14 -2.26 6.00; -3.95 -5.27 7.93; -7.12 -2.23 9.89; -3.93 -5.23 11.82; -7.17 -2.38 14.09"}, "run_times": ["structure search with the learned potential PET-MAD and D3 (200 atoms): 861 s on 16 vCPUs (AMD EPYC).", "r²SCAN+rVV10 relaxation of the stack in our DFT code (200 atoms): 611 s on 32 vCPUs (AMD EPYC).", "r²SCAN+rVV10 gating of the stack with frozen ions in our DFT code (200 atoms): 1,144 s on 16 vCPUs (AMD EPYC).", "r²SCAN+rVV10 gating of the stack with relaxed ions in our DFT code (200 atoms): 1,942 s on 32 vCPUs (AMD EPYC).", "r²SCAN+rVV10 dielectric response of the bulk crystal in our DFT code (2 atoms): 13 s on 16 vCPUs (AMD EPYC)."]}